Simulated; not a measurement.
{"formula": "BaAl2Si2", "space_group": "Pnma", "property": "surface energy and work function", "of": {"face": "(0 0 1)", "termination": "Ba, with Si at 0.21 Å beneath it as cut"}, "method": {"name": "r²SCAN on a slab", "program": "dft", "known_error": "In our r²SCAN tests, work functions were 0.2 eV too low on average and up to 0.7 (37 faces of 16 crystals), and five elements' mean surface energies within 21% of measurement; compounds' are untested."}, "notes": ["The surface stress is rough: in our test on one face of a metal, it went from 0.8 to 1.9 N/m with the mesh and the thickness.", "The cut breaks 14.0 Ba–Al (3.38 to 3.77 Å), 14.0 Ba–Si (3.27 to 3.62 Å) and 4.7 Al–Si (2.55 Å) bonds per nm², for the two new faces together.", "The slab is bare and stoichiometric. A learned potential (PET-OMat) chose its cut and starting positions, from which r²SCAN relaxed it. A reconstruction may have been missed, and no other thickness was tried."], "structure": {"cell": {"a": 10.156, "b": 4.234, "c": 10.898}, "sites": [["Ba", "4c", 0.2479, 0.25, 0.1751], ["Al", "4c", 0.0407, 0.25, 0.8824], ["Al", "4c", 0.1005, 0.25, 0.4528], ["Si", "4c", 0.3539, 0.25, 0.4589], ["Si", "4c", 0.477, 0.25, 0.844]], "relaxed_in": "r²SCAN", "starting_structure": "a measured one from the Crystallography Open Database", "slab": {"atoms": 20, "thickness_A": 10.9, "surface_cell": {"a": 4.23, "b": 10.16, "gamma": 90.0}}}, "values": {"surface_energy_J_per_m2": 0.82, "work_function_eV": 2.92, "tensile_surface_stress_averaged_over_directions_N_per_m": 0.1, "outer_atoms_move_out_from_slab_middle_A": {"Ba": -0.07}}, "ground_state": {"method": "r²SCAN", "program": "dft", "energy_above_hull_meV_per_atom": 0, "magnetic_order": "none"}, "run_times": {"this_property": ["The learned potential PET-OMat, first guess at the structure, which DFT may not use (20 atoms): 11 s on 4 vCPUs (AMD EPYC).", "The learned potential PET-OMat, screening and relaxations of candidate slabs, 3 runs (at most 112 atoms): from 48 s (1 face) to 2.9 min (12 faces) on 16 vCPUs, summing to 6.2 min.", "r²SCAN relaxation in a fixed cell, 4 runs (cell with vacuum): from 17 s (20 atoms, 36 k-points, 5 steps) to 2.2 min (80 atoms, 20 k-points, 7 steps) on 16 vCPUs (AMD EPYC), summing to 4.7 min.", "r²SCAN single point, 7 runs: from 20 s (20 atoms, 468 k-points) to 1.9 min (80 atoms, 35 k-points, cell with vacuum) on 16 vCPUs (AMD EPYC), summing to 6.0 min.", "Together these used 4.5 vCPU-hours.", "These runs were for 4 cuts of its faces together."]}}